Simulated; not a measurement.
{"formula": "CoPt3", "space_group": "R-3m", "property": "optical response and colour of a metal", "method": {"name": "r²SCAN", "program": "dft", "known_error": "In our tests on 21 metals, its reflectance near 633 nm missed the measured one by 4 percentage points in the median, but by 19 to 28 in copper, TiN and AuAl₂, and in an earlier test by 38 in VN."}, "notes": ["The spectrum is that of independent particles, without local fields or spin–orbit coupling. The free electrons' damping isn't calculated, but taken as 0.1 eV. The transitions between bands are smeared by 0.1 eV, and their lifetimes, which would smooth peaks and dips, are left out.", "A reflectance is a flat surface's at normal incidence, and the colour is that of its mirror reflection in daylight. They and ε are means over polarisations. The film is free-standing and has that mean ε, and the sunlight is AM1.5G. The sphere is far smaller than the wavelength, and a value for a range is a mean over photon energy.", "These are the figures of the magnetic order that is given, and can change much with that order. The plasma energy and colour can be far off if the moments are false.", "The lowest plasmon is taken as the first energy at which ε₁ rises through zero with an ε₂ under 2, or under 5 if that zero is sharp.", "The remaining notes are on the crystal's structure and ground state.", "r²SCAN puts the magnetic metals Cr, Fe and Co too low in energy beside many of their compounds, so one that has been made can seem unstable, most of all where that element is among its competing phases.", "r²SCAN can give a metal moments that are too large, or that the real one lacks, and can choose the wrong order."], "structure": {"cell": {"a": 2.726, "c": 26.912}, "sites": [["Co", "3a", 0, 0, 0], ["Pt", "3b", 0, 0, 0.5], ["Pt", "6c", 0, 0, 0.2563]], "relaxed_in": "r²SCAN", "starting_structure": "a calculated one from the Alexandria database"}, "values": {"unscreened_plasma_energy_of_free_electrons_eV": 7.2, "least_unscreened_plasma_energy_over_polarisations_eV": 4.67, "polarisation_of_plasmon_and_onset": "across c", "lowest_plasmon_eV": null, "interband_onset_eV": null, "reflectance_percent": {"450 nm": 65, "550 nm": 69, "633 nm": 73, "650 nm": 74}, "permittivity_at_633_nm": {"ε1": -18, "ε2": 21}, "interband_ε2": {"0.5 eV": 106, "0.75 eV": 62, "1 eV": 49, "1.25 eV": 36, "1.5 eV": 34, "2 eV": 20, "3 eV": 14, "5 eV": 5.2}, "plasmonic_quality_−ε1/ε2_at_633_nm": 0.82, "colour_CIELAB": {"L*": 87, "a*": 2, "b*": 3, "C*": 4}, "sunlight_absorbed_by_an_opaque_piece_percent": 25, "daylight_through_a_10_nm_film_percent": 20, "width_of_hyperbolic_range_eV": 0.0, "absorption_of_a_small_sphere_in_water_um2_per_um3": {"400 to 700 nm": 12, "700 to 1350 nm": 2.5}, "mean_interband_ε2_from_800_to_2500_nm": 52}, "ground_state": {"method": "r²SCAN", "program": "dft", "energy_above_hull_meV_per_atom": 54, "magnetic_order": "ferromagnetic"}, "notes_on_the_results": {"notes": ["The free electrons' plasma energy is 7.20 eV (8.2 across c and 4.7 along c). The plasmon is given for light polarised across c, where the crystal conducts best. That polarisation's ε₁ first rises through zero at 6.34 eV, but with an ε₂ of 3.7 that is too damped to count as a plasmon. With such a loss a zero counts only if its width is under a fifth of its energy, and this one's width is 3.95 eV. That polarisation has no plasmon up to 24 eV.", "For light polarised across c, the ε₂ of the transitions between bands is already over 1 at 0.3 eV, the lowest energy that is looked at, so no onset is given.", "At 633 nm, by axis, ε is −21 + 19i across c and −10 + 26i along c. Depending on the polarisation, it reflects 77% across c and 66% along c, a contrast of 11 points.", "The absorption of a small sphere of it in water has no strong, clear peak between 0.5 and 5 eV, but rises to 101 μm² per μm³ by 5 eV. The sphere's plasmon needs ε₁ near −3.5 and a small ε₂.", "From 6.35 eV to 6.53 eV, ε₁ is negative for one polarisation and positive for another. But to count as hyperbolic it has to be larger in size than ε₂ in both, and no such range is 0.05 eV wide. Within that stretch it comes nearest at 6.38 eV, where ε is 0.07 + 3.7i across c and −0.08 + 4.3i along c.", "The remaining notes are on the crystal's structure and ground state.", "The crystal lies 54 meV per atom above another structure of this formula, a measured one (COD 1524398) in space group Pm-3m."]}, "run_times": {"this_property": ["r²SCAN single point with independent-particle optics (4 atoms, 3,456 k-points, 39 empty bands, spin-polarised): 18 min on 4 vCPUs (AMD EPYC)."]}}